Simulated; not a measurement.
{"formula": "Ba2LaTaO6", "space_group": "P2_1/c", "property": "point defect", "of": {"defect": "Ba vacancy"}, "method": {"name": "r²SCAN supercell at one k-point, searched from several starting structures in PBEsol, corrected for its size, and set against HSE06's band edges", "program": "VASP 6.6.1, with our DFT code for the band edges and the permittivity, and pydefect 0.10.1 for the correction", "known_error": "This sort of defect wasn't checked systematically, but donors' levels deeper than 0.1 eV were 0.4 eV from measured ones on average, and anion vacancies' 0.6 eV, and localised holes were up to 0.8 eV too deep; formation energies were 0.5 eV off for Schottky and Frenkel pairs, nearly all in halides, and a like calculation of neutral oxygen vacancies was 0.8 eV off."}, "notes": ["Charges from +2 to −2 were calculated, in a supercell of 80 atoms whose images lie 12.2 Å apart. There, at one mean-value k-point, away from Γ, VASP relaxed 51 defect structures with PBEsol, and then, with r²SCAN, the best at each charge that the defect held. A relaxation stops, often at its first step in the second functional, once it is predicted to gain under 4 meV more in the first or 8 meV in the second, and that gain is counted. One that runs out of steps may have up to 50 meV left. The size correction (after Kumagai and Oba) uses a static permittivity of 31 to 47 by axis.", "Only the nearest neighbours are listed, so longer bonds may be left out. In such a compound of Ta, HSE06's gap may be too wide as well as too narrow, and the levels' depths err with it. The edges' error also passes into the formation energies of charged states, and of those with a shallow or localised carrier.", "The remaining notes are on the crystal's structure and ground state.", "In a wide-gap oxide of Ti, V, Nb, Ta, Mo or W, the gap in r²SCAN is typically 0 to 15% below the measured edge of absorption, by our tests."], "caution": "Some of these results are doubtful; see the notes after them.", "structure": {"cell": {"a": 6.165, "b": 6.097, "c": 10.537, "beta": 125.15}, "sites": [["Ba", "4e", 0.2585, 0.0067, 0.752], ["La", "2a", 0, 0, 0], ["Ta", "2d", 0.5, 0, 0.5], ["O", "4e", 0.2029, 0.0045, 0.2737], ["O", "4e", 0.3053, 0.7222, 0.0387], ["O", "4e", 0.3227, 0.2395, 0.5391]], "relaxed_in": "r²SCAN", "starting_structure": "a calculated one from the Materials Project"}, "values": {"host_band_gap_eV": 5.09, "stable_charges": [2, -1, -2], "further_charges_may_be_stable": true, "transition_levels": [{"charges": "+2/-1", "above_valence_band_eV": 0.79, "below_conduction_band_eV": 4.31}, {"charges": "-1/-2", "above_valence_band_eV": 1.11, "below_conduction_band_eV": 3.99, "kind": "hole localised at the defect"}], "formation_energy_with_fermi_level_at_valence_band_top_eV": {"+2": 1.96, "0": 3.54, "-1": 4.32, "-2": 5.43}, "formation_energy_with_fermi_level_in_mid_gap_eV": 0.33, "growth_for_these_energies": {"favours_the_defect": "most", "chemical_potentials_from_elements_at_0_K_eV": {"Ba": -5.01}, "in_equilibrium_with": ["O₂ gas at 1000 K and 1 bar", "solid Ba₅Ta₄O₁₅ from the Materials Project", "solid La₃TaO₇ from the Materials Project"]}, "opposite_growth": {"chemical_potentials_from_elements_at_0_K_eV": {"Ba": -0.13}, "in_equilibrium_with": ["elemental Ta", "solid BaO from the Materials Project", "solid BaLa₂O₄ from the Materials Project"], "adds_to_formation_energy_eV": 4.88}, "unpaired_electrons": {"+2": 0, "-1": 1, "-2": 0}, "capture_of_a_carrier": {"charge_before": -1, "captures": "electron", "zero_phonon_line_eV": 3.99, "relaxation_energy_eV": 1.44, "mean_phonon_energy_meV": 54, "huang_rhys_factor": 26.7, "classical_barrier_to_nonradiative_capture_eV": 1.12, "emission_peak_if_radiative_eV": 2.54, "emission_width_at_300_K_eV": 0.74}}, "ground_state": {"method": "r²SCAN", "program": "our DFT code", "energy_above_hull_meV_per_atom": 0, "magnetic_order": "none"}, "notes_on_the_results": {"notes": ["Aligned by the mean electrostatic potential, HSE06's valence-band top lies 0.72 eV below r²SCAN's, and its conduction-band bottom 0.23 eV above r²SCAN's, whose gap is 4.15 eV with the supercell's settings. These values leave out spin–orbit coupling, which narrows the ground state's gap by 0.02 eV. Unless it is said below, a deep level stays put while those edges move, so its depth changes by that edge's shift.", "The level (+2/−1) is where those two charges cross, but the charge +1 may be stable between them, since its electron might trap itself in so polar a crystal, and no distortion that would trap it was calculated. Whatever that state's energy, the charges +2 and 0 cross 0.79 eV above the valence-band top and 4.30 eV below the conduction-band bottom. At the level (−1/−2) the hole is localised on a pair of O that were 2.73 Å apart. Its energy is taken from the orbital that it empties, in the distorted cell with that orbital filled, since r²SCAN would spread it out, and moves with the valence-band top from r²SCAN to HSE06.", "At a charge of −2, its 8 nearest O (at first 2.70 to 3.21 Å away) move about 0.2 Å outwards. At a charge of +2, one O atom nearby moves 1.0 Å towards the site, and then has 1 O at 1.50 Å, while 3 other O atoms move 0.6 to 1.0 Å, and 4 atoms have between them formed 2 O–O bonds of 1.50 Å. At a charge of −1 the defect has the localised hole. It is shared by two O, which close from 2.73 to 2.28 Å and hold 43% of its orbital each.", "At a charge of 0 it or the atoms near it can rearrange, but the best such structure that was found misses being stable by 0.00 eV where it comes nearest: its 8 nearest O (at first 2.70 to 3.21 Å away) move by up to 0.3 Å outwards and 0.4 Å inwards, and two O have formed a bond of 1.49 Å.", "At a charge of −1 the defect can capture an electron from the conduction-band bottom, which frees 3.99 eV. The atoms then move, by 4.5 amu^½ Å in mass-weighted distance, and give 1.44 eV to phonons, so the emission peaks at 2.54 eV. Of that relaxation, 0.35 eV is the correction for the cell's size, mostly for the ions' polarisation beyond it. The motion and its forces are only those within the cell. By the forces that set off that motion, the phonons' mean energy is 54 meV, and so the Huang–Rhys factor is 27. That makes the band 0.66 eV wide at half its height in the cold, and 0.74 eV at 300 K. The two states' parabolas cross 1.1 eV up, which is the classical barrier to capture without light. Any error in HSE06's gap passes into these energies. Stiff modes rule the phonons' mean energy, so the Huang–Rhys factor is a lower bound. In our tests in GaN, this method's emission peaks were 0.15 to 0.9 eV too low.", "At a charge of +1 at least one starting structure didn't settle, or rearranged the whole cell, and is left out. At a charge of 0 or above, the vacancy's holes can bond the anions around it in many ways. So further starting structures brought those anions together, or moved one towards the empty site. The most promising new structures, if any, were also relaxed in r²SCAN, and count where it finds them clearly lower. A still lower one isn't ruled out.", "These further numbers aren't settled. With a calculated band mass of 0.79 free-electron masses, a hydrogen-like model would bind the electron at a charge of +1 by roughly 0.03 eV.", "With the Fermi level at the valence-band top, La on Ba's site and a distant vacancy of La together cost 3.0 eV less, so there this vacancy may turn into such a pair. By this method a hole also traps itself in the perfect crystal, by 0.67 eV, so no more than the rest of its depth binds it to the defect.", "O₂ is taken as no richer than at 1000 K and 1 bar, and all else is at 0 K. With the Fermi level less than 2.38 eV below the conduction-band bottom its energy is below zero, so it would form until it had pushed the Fermi level back."]}, "run_times": {"this_property": ["Our DFT code, r²SCAN single point (20 atoms, 36 k-points): 9 s on 4 vCPUs (AMD EPYC).", "Our DFT code, r²SCAN single point (20 atoms, 108 k-points): 12 s on 16 vCPUs (AMD EPYC).", "Our DFT code, HSE06 single point with band energies (20 atoms, 18 k-points, bands at 4 k-points): 1.7 min on 16 vCPUs (AMD EPYC).", "Our DFT code, r²SCAN single point with band energies (20 atoms, 75 k-points, bands at 4 k-points): 13 s on 4 vCPUs (AMD EPYC).", "Our DFT code, r²SCAN DFPT Γ-point phonons, permittivity and Born charges with their ground state (20 atoms, 36 k-points, further k-points of its own for the field's response): 80 s on 16 vCPUs (AMD EPYC).", "pydefect, finite-size charge corrections, 36 runs: 2 to 3 s each on 4 vCPUs, summing to 76 s.", "Its runs, timed or not, include those on the perfect crystal, and any on an element, but not those behind its hull of competing phases."]}}